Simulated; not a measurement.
{"formula": "Sr2ZnGa5", "space_group": "Cmcm", "property": "optical response and colour of a metal", "method": {"name": "r²SCAN", "program": "dft", "known_error": "In our tests on 21 metals, its reflectance near 633 nm missed the measured one by 4 percentage points in the median, but by 19 to 28 in copper, TiN and AuAl₂, and in an earlier test by 38 in VN."}, "notes": ["The spectrum is that of independent particles, without local fields or spin–orbit coupling. The free electrons' damping isn't calculated, but taken as 0.1 eV. The transitions between bands are smeared by 0.1 eV, and their lifetimes, which would smooth peaks and dips, are left out.", "A reflectance is a flat surface's at normal incidence, and the colour is that of its mirror reflection in daylight. They and ε are means over polarisations. The film is free-standing and has that mean ε, and the sunlight is AM1.5G. The sphere is far smaller than the wavelength, and a value for a range is a mean over photon energy.", "The lowest plasmon is taken as the first energy at which ε₁ rises through zero with an ε₂ under 2, or under 5 if that zero is sharp. The strongest peak of energy loss can lie far higher. Over 8 eV ε₁ often grazes zero, so the plasmon can be many eV wide, and another zero could have counted. Its energy hasn't been tested against measurement."], "structure": {"cell": {"a": 4.319, "b": 18.591, "c": 9.044}, "sites": [["Sr", "4a", 0, 0, 0], ["Sr", "4c", 0, 0.2117, 0.25], ["Zn", "4c", 0, 0.568, 0.25], ["Ga", "4c", 0, 0.4262, 0.25], ["Ga", "8f", 0, 0.1741, 0.6114], ["Ga", "8f", 0, 0.3627, 0.5116]], "relaxed_in": "r²SCAN", "starting_structure": "a calculated one from the Alexandria database"}, "values": {"unscreened_plasma_energy_of_free_electrons_eV": 3.43, "least_unscreened_plasma_energy_over_polarisations_eV": 2.79, "polarisation_of_plasmon_and_onset": "along a", "lowest_plasmon_eV": 12.28, "interband_onset_eV": null, "reflectance_percent": {"450 nm": 58, "550 nm": 57, "633 nm": 55, "650 nm": 55}, "permittivity_at_633_nm": {"ε1": 2.7, "ε2": 24}, "interband_ε2": {"0.5 eV": 42, "0.75 eV": 30, "1 eV": 22, "1.25 eV": 27, "1.5 eV": 28, "2 eV": 24, "3 eV": 18, "5 eV": 5.0}, "colour_CIELAB": {"L*": 80, "a*": -1, "b*": -1, "C*": 1}, "sunlight_absorbed_by_an_opaque_piece_percent": 43, "daylight_through_a_10_nm_film_percent": 18, "width_of_hyperbolic_range_eV": 0.0, "absorption_of_a_small_sphere_in_water_um2_per_um3": {"400 to 700 nm": 12, "700 to 1350 nm": 4.7}, "mean_interband_ε2_from_800_to_2500_nm": 28}, "ground_state": {"method": "r²SCAN", "program": "dft", "energy_above_hull_meV_per_atom": 71, "magnetic_order": "none"}, "notes_on_the_results": {"notes": ["The free electrons' plasma energy is 3.43 eV (3.9 along a, 2.8 along b and 3.5 along c). The plasmon is given for light polarised along a, where the crystal conducts best. That polarisation's ε₁ first rises through zero at 0.94 eV, but with an ε₂ of 23 that is too damped to count as a plasmon. The lowest zero that is sharp, or has little loss, is the plasmon at 12.28 eV.", "Up to 8 eV, the mean ε₂ of the transitions between bands has a local peak of 28 at 1.4 eV. For light polarised along a, the ε₂ of the transitions between bands is already over 1 at 0.3 eV, the lowest energy that is looked at, so no onset is given. A clear window, in which it stays under 1 just above the plasmon, is looked for only where the plasmon lies under 5 eV.", "At 633 nm, by axis, ε is 9.3 + 23i along a, 3.5 + 21i along b and −4.8 + 28i along c. Depending on the polarisation, it reflects 52% along a, 52% along b and 62% along c, a contrast of 10 points.", "The absorption of a small sphere of it in water has no strong, clear peak between 0.5 and 5 eV, but rises to 96 μm² per μm³ by 5 eV. The sphere's plasmon needs ε₁ near −3.5 and a small ε₂.", "From 1.80 eV to 2.47 eV, ε₁ is negative for one polarisation and positive for another, and that is the widest of several such stretches. But to count as hyperbolic it has to be larger in size than ε₂ in both, and no such range is 0.05 eV wide. Within that stretch it comes nearest at 2.00 eV, where ε is 9.8 + 24i along a, 3.7 + 22i along b and −4.6 + 26i along c."]}, "run_times": {"this_property": ["r²SCAN single point with independent-particle optics (16 atoms, 160 k-points, 80-point k-mesh for the optics, 222 bands, k·p interpolation between the k-points): 7.0 min on 4 vCPUs (Intel Xeon)."]}}